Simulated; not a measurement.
{"formula": "Ba2TiOF6", "space_group": "Cc", "property": "band gap under pressure", "method": {"name": "r²SCAN, from cells of slightly less and more volume with the shape and atoms relaxed, at 0 K", "program": "dft", "known_error": "In our tests of r²SCAN on nine mostly stiff crystals without moments, the gap's dE/d ln V was on average 1.0 eV from the measured one and its dE/dP 7 meV per GPa, though a soft crystal's error per GPa can be many times that."}, "notes": ["The remaining notes are on the crystal's structure and ground state.", "In a wide-gap oxide of Ti, V, Nb, Ta, Mo or W, the gap in r²SCAN is typically 0 to 15% below the measured edge of absorption, by our tests."], "caution": "Some of these results are doubtful; see the notes after them.", "structure": {"cell": {"a": 11.411, "b": 9.306, "c": 7.224, "beta": 126.73}, "sites": [["Ba", "4a", 0, 0.1203, 0], ["Ba", "4a", 0.2027, 0.3265, 0.655], ["Ti", "4a", 0.3767, 0.0063, 0.569], ["O", "4a", 0.3723, 0.0632, 0.7934], ["F", "4a", 0.0018, 0.1456, 0.3719], ["F", "4a", 0.0584, 0.4053, 0.1771], ["F", "4a", 0.1872, 0.0863, 0.8903], ["F", "4a", 0.2814, 0.1823, 0.3906], ["F", "4a", 0.3165, 0.4585, 0.0477], ["F", "4a", 0.4769, 0.1687, 0.209]], "relaxed_in": "r²SCAN", "starting_structure": "a measured one from the Crystallography Open Database"}, "values": {"gap_slope_with_pressure_meV_per_GPa": -5.5, "gap_slope_with_log_volume_eV": 0.34, "least_direct_gap_slope_with_log_volume_eV": 0.47, "hydrostatic_bulk_modulus_GPa": 61.7}, "ground_state": {"method": "r²SCAN", "program": "dft", "energy_above_hull_meV_per_atom": 7, "band_gap_eV": 4.45, "magnetic_order": "none"}, "notes_on_the_results": {"notes": ["With 2% less and more volume (steps of 0.02 in ln V), and the shape and atoms relaxed, the pressure changes by +1.31 and −1.16 GPa, which is a bulk modulus of 61.7 GPa. Each 1% of volume changes a by 0.40%, b by 0.31% and c by 0.24%, and the angles too.", "The r²SCAN gap changes by −6 meV when squeezed and by +7 meV when stretched, so dE/d ln V is 0.34 eV and dE/dP is −5.5 meV per GPa.", "The least direct gap changes by −12 meV when squeezed and by +7 meV when stretched, so its dE/d ln V is 0.47 eV and its dE/dP is −7.7 meV per GPa. The two sides differ, so that slope is rough.", "A slope of under 1 eV in the volume is within the method's error, so even its sign is unsure."]}, "run_times": {"this_property": ["r²SCAN relaxation in a fixed cell, 7 runs (20 atoms, 5×5×5 k-mesh): from 25 s (3 steps) to 40 s (6 steps) on 16 vCPUs (AMD EPYC), summing to 3.6 min.", "r²SCAN single point with band energies, 3 runs (20 atoms, bands at 48 k-points): from 12 s to 15 s (both of those: 32 k-points) on 16 vCPUs (AMD EPYC), summing to 42 s.", "Together these used 69 vCPU-minutes."]}}